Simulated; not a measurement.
{"formula": "Sr2Ca2Bi2S", "space_group": "I4/mmm", "property": "dielectric response", "method": {"name": "r²SCAN perturbation theory for the field, and r²SCAN+rVV10 finite displacements for the vibrations, at 0 K", "program": "dft", "known_error": "In our tests against measurements, in r²SCAN, electronic permittivities of main-group and closed-shell compounds were typically 4% too high (65 crystals), and static ones from 20 to 40 were 16% off (20, mostly measured at room temperature)."}, "notes": ["In our tests on crystals that have gaps under 1.5 eV and no Pb or Bi, the electronic permittivity was up to 40% off.", "The indices and the reflectance, at normal incidence, hold well below the gap and above the vibrations, and the polarisability is by Clausius and Mossotti's relation. A single permittivity is a mean over directions, and the single index and the reflectance follow from the mean electronic permittivity. The principal indices are listed lowest first, and the birefringence is their spread.", "Tensors have x along a and y in the plane of a and b, and a Born tensor is that of the atom at its site's listed position, with a row for each direction of the field.", "The listed frequencies are harmonic, at Γ and transverse, with each degenerate set given once. Stability away from Γ wasn't calculated.", "The remaining notes are on the crystal's structure and ground state.", "Without spin–orbit coupling, the gap in r²SCAN+rVV10 of a compound of Pb, Bi or Po can be far wider than the real one, as it is in PbTe and Bi₂Te₃.", "With spin–orbit coupling a gap in r²SCAN+rVV10 is usually too narrow, so it needn't be nearer the real one than the gap without."], "caution": "Some of these results are doubtful; see the notes after them.", "values": {"static_permittivity": 24.6, "electronic_permittivity": 9.14, "ionic_permittivity": 15.5, "refractive_index": 3.02, "principal_refractive_indices": [2.936, 3.065, 3.065], "birefringence": 0.129, "reflectance_below_the_gap": 0.253, "electronic_polarisability_Å3_per_formula_unit": 40.9, "static_permittivity_tensor": [[29.1, 0, 0], [0, 29.1, 0], [0, 0, 15.6]], "electronic_permittivity_tensor": [[9.4, 0, 0], [0, 9.4, 0], [0, 0, 8.62]], "born_charges_e": [{"site": "Sr", "mean": 2.43, "tensor": [[2.48, 0, 0], [0, 2.48, 0], [0, 0, 2.33]]}, {"site": "Ca", "mean": 2.33, "tensor": [[2.88, 0, 0], [0, 2.1, 0], [0, 0, 1.99]]}, {"site": "Bi", "mean": -3.18, "tensor": [[-3.26, 0, 0], [0, -3.26, 0], [0, 0, -3.0]]}, {"site": "S", "mean": -3.15, "tensor": [[-3.41, 0, 0], [0, -3.41, 0], [0, 0, -2.64]]}], "infrared_active_frequencies_cm-1": [53, 96, 105, 143, 164, 188, 403], "permittivity_that_each_adds": [9.26, 2.31, 1.55, 1.22, 0.14, 0.65, 0.35], "other_optical_frequencies_cm-1": [51, 70, 82, 97, 130], "highest_polar_longitudinal_frequency_cm-1": 415}, "structure": {"cell": {"a": 5.201, "c": 17.346}, "sites": [["Sr", "4e", 0, 0, 0.1738], ["Ca", "4c", 0, 0.5, 0], ["Bi", "4e", 0, 0, 0.3684], ["S", "2a", 0, 0, 0]], "relaxed_in": "r²SCAN+rVV10", "starting_structure": "a calculated one from the Alexandria database"}, "ground_state": {"method": "r²SCAN+rVV10", "program": "dft", "energy_above_hull_meV_per_atom": 0, "magnetic_order": "none"}, "notes_on_the_results": {"notes": ["The least direct gap is only 1.25 eV in r²SCAN+rVV10, whose gaps are usually too narrow, and spin–orbit coupling is left out, so the electronic permittivity and the figures that follow from it may be far off.", "Of the 15.5 that the ions add to the mean permittivity, 9.26 comes from the vibration at 53 cm⁻¹ (kinetic energy 73% Sr and 25% Bi), 2.31 from that at 96 cm⁻¹ (76% Ca and 14% Bi) and 1.55 from that at 105 cm⁻¹ (41% Bi, 38% Sr and 17% Ca). The polar vibrations' mean frequency, weighted by what each adds and taken over inverse squares, is 64 cm⁻¹.", "The lowest optical vibration's kinetic energy is 96% Bi, and the highest one's 53% S and 47% Ca.", "The structure's symmetry forbids piezoelectricity."]}, "run_times": {"this_property": ["r²SCAN+rVV10 finite-difference Γ-point phonons with their ground state (7 atoms, 100 k-points): 35 s on 16 vCPUs (Intel Xeon).", "r²SCAN DFPT permittivity and Born charges with their ground state (7 atoms, 100 k-points, 8×8×8 k-mesh for the density and further k-points of its own for the field's response): 34 s on 16 vCPUs (AMD EPYC).", "Together these used 18 vCPU-minutes."]}}